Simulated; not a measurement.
{"formula": "C17H16Br2N2O2Zn", "space_group": "P-1", "property": "relaxed structure and formation energy", "method": {"name": "r²SCAN+rVV10", "program": "dft", "known_error": "On molecular and organic crystals with hydrogen in our tests, none with a Hubbard U, it put 14 formation energies 0.1 eV per atom below their measured enthalpies, and made volumes 5% too small, on average. Its competing phases and elements may have used any of our builds. Put on one zero, their energies agreed within 0.13 meV per atom in nine of ten, but about one magnetic run in fifty ended in another state."}, "notes": ["The hull is built from a list of measured and predicted phases of these elements, in the same method. Most of those were relaxed by a learned potential and then loosely by DFT, which in a few left the potential's cell as it was.", "The formation energy leaves out zero-point energy, which matters with so much hydrogen, and in our tests those of compounds rich in N–H bonds lay 0.06 to 0.19 eV per atom below their measured enthalpies.", "The cohesive energy is relative to free atoms, and not to free molecules.", "An organic compound can lie far above the hull and still keep, since its bonds change only over high barriers.", "The groups are judged by their atoms' distances, and leave out bonds to metals.", "A label such as N1 counts that element's sites, in the structure's order.", "The formation energy is relative to N₂ molecules, H₂ molecules, hcp Zn, graphite, O₂ molecules and solid Br₂.", "Our list of phases has no other structure of this formula, so none was compared.", "In a crystal of molecules, the gap in r²SCAN+rVV10 was typically 35 to 45% narrower than by G₀W₀ in our tests."], "values": {"formation_energy_eV_per_atom": -0.142, "energy_above_hull_meV_per_atom": 250, "cohesive_energy_eV_per_atom": 4.85, "band_gap_eV": 2.47, "gap_is_direct": false, "least_direct_gap_eV": 2.51, "density_g_per_cm3": 2.08, "volume_Å3_per_atom": 10.1, "magnetic_order": "none", "covalent_groups_of_non_metals_per_formula_unit": {"C17H16Br2N2O2": 1}, "dimensions_of_bonding": 0, "is_polar": false, "nearest_neighbours_Å": {"N–H": 1.03, "H–C": 1.08, "N–C": 1.28, "C–O": 1.31, "C–C": 1.38, "C–Br": 1.9, "Zn–O": 1.98}, "neighbours": {"N1": "1 H at 1.03 Å, 2 C at 1.48 and 1.49 Å (C–N–C 109°) and 1 Zn at 2.06 Å", "N2": "2 C at 1.28 and 1.46 Å (117° apart) and 1 Zn at 2.11 Å", "H1": "1 N at 1.03 Å, facing 1 O at 1.84 Å (N–H···O 170°)", "H2, H3, H4, H5, H6, H7, H8, H9, H10, H11, H12, H13, H14, H15 and H16": "1 C at 1.08 to 1.10 Å", "Zn": "3 O (1 at 1.98, 1 at 2.01 and 1 at 2.19 Å) and 2 N at 2.06 and 2.11 Å [distorted ZnO₃N₂ trigonal bipyramid]", "C1, C2 and C6": "2 H at 1.09 to 1.10 Å (107 to 108° apart), 1 N at 1.46 to 1.49 Å and 1 C at 1.49 to 1.52 Å (N–C–C 111 to 114°)", "C3": "2 H at 1.09 and 1.10 Å (107° apart) and 2 C at 1.51 and 1.52 Å (C–C–C 113°)", "C4": "1 H at 1.10 Å, 1 N at 1.28 Å and 1 C at 1.44 Å (N–C–C 126°)", "C5, C9, C12, C14, C15 and C17": "1 H at 1.08 to 1.09 Å and 2 C at 1.38 to 1.41 Å (C–C–C 119 to 122°)", "C7 and C10": "3 C at 1.39 to 1.49 Å", "C8 and C13": "2 C at 1.38 to 1.39 Å (120 to 121° apart) and 1 Br at 1.90 to 1.91 Å", "C11 and C16": "1 O at 1.31 to 1.34 Å and 2 C at 1.40 to 1.43 Å", "O1": "1 C at 1.31 Å and 1 Zn at 1.98 Å (C–O–Zn 123°)", "O2": "1 C at 1.34 Å and 2 Zn at 2.01 and 2.19 Å", "Br1 and Br2": "1 C at 1.90 to 1.91 Å"}, "shortest_distances_of_other_pairs_Å": {"Zn–Zn": 3.23}, "lowest_mixture_of_other_formulas": [{"formula": "C", "share_of_atoms": 0.388}, {"formula": "NH4Br", "space_group": "P-43m", "share_of_atoms": 0.3, "formation_energy_eV_per_atom": -0.6, "structure_is_from": "the Materials Project"}, {"formula": "CH4", "space_group": "I-43m", "share_of_atoms": 0.188, "formation_energy_eV_per_atom": -0.258, "structure_is_from": "the Materials Project"}, {"formula": "H2O", "space_group": "R-3", "share_of_atoms": 0.075, "formation_energy_eV_per_atom": -1.067, "structure_is_from": "the Materials Project"}, {"formula": "ZnO", "space_group": "P6_3mc", "share_of_atoms": 0.05, "formation_energy_eV_per_atom": -1.665, "structure_is_from": "the Materials Project"}], "energy_above_that_mixture_meV_per_atom": 250}, "structure": {"cell": {"a": 6.753, "b": 9.983, "c": 12.795, "alpha": 102.85, "beta": 95.31, "gamma": 103.56}, "sites": [["N", "2i", 0.1019, 0.2825, 0.4623], ["N", "2i", 0.121, 0.4118, 0.2665], ["H", "2i", -0.0118, 0.314, 0.5022], ["H", "2i", 0.0884, 0.7329, 0.8648], ["H", "2i", 0.1102, 0.9174, 0.5954], ["H", "2i", 0.0682, 0.4719, 0.1256], ["H", "2i", 0.1066, 0.1078, 0.3375], ["H", "2i", 0.1148, 0.204, 0.1861], ["H", "2i", 0.1538, 0.1439, 0.7165], ["H", "2i", 0.1562, 0.1225, 0.5365], ["H", "2i", 0.2262, 0.735, 0.6839], ["H", "2i", 0.2336, 0.9015, 0.7692], ["H", "2i", 0.2152, 0.6844, 0.0915], ["H", "2i", 0.3777, 0.2329, 0.5056], ["H", "2i", 0.359, 0.9268, 0.4817], ["H", "2i", 0.3905, 0.5465, 0.9498], ["H", "2i", 0.4236, 0.0686, 0.3458], ["H", "2i", 0.4778, 0.6619, 0.8022], ["Zn", "2i", 0.2768, 0.461, 0.4265], ["C", "2i", -0.0076, 0.1596, 0.3711], ["C", "2i", 0.0055, 0.267, 0.2098], ["C", "2i", 0.1297, 0.8027, 0.7181], ["C", "2i", 0.1346, 0.506, 0.2117], ["C", "2i", 0.2254, 0.2573, 0.7349], ["C", "2i", 0.2324, 0.2327, 0.5374], ["C", "2i", 0.2252, 0.6563, 0.2533], ["C", "2i", 0.2715, 0.3375, 0.8415], ["C", "2i", 0.2529, 0.7379, 0.1772], ["C", "2i", 0.2727, 0.3218, 0.6514], ["C", "2i", 0.2671, 0.7244, 0.3665], ["C", "2i", 0.3319, 0.8746, 0.396], ["C", "2i", 0.324, 0.884, 0.2101], ["C", "2i", 0.3574, 0.4834, 0.8665], ["C", "2i", 0.3657, 0.9535, 0.3201], ["C", "2i", 0.3692, 0.4691, 0.6748], ["C", "2i", 0.4051, 0.5484, 0.7832], ["O", "2i", 0.2455, 0.6567, 0.4429], ["O", "2i", 0.4295, 0.5294, 0.5957], ["Br", "2i", 0.215, 0.2423, 0.9534], ["Br", "2i", 0.3554, 0.9912, 0.1044]], "relaxed_in": "r²SCAN+rVV10", "before_relaxation": {"source": "a measured one from the Crystallography Open Database", "space_group": "P-1", "cell": {"a": 7.008, "b": 10.081, "c": 13.095, "alpha": 100.62, "beta": 95.51, "gamma": 104.03}, "sites": [["N", "2i", 0.1116, 0.2888, 0.4688], ["N", "2i", 0.1327, 0.4195, 0.2769], ["H", "2i", 0.01, 0.313, 0.498], ["H", "2i", 0.0572, 0.7175, 0.8403], ["H", "2i", 0.0785, 0.9009, 0.5917], ["H", "2i", 0.0922, 0.4863, 0.1528], ["H", "2i", 0.1115, 0.126, 0.3534], ["H", "2i", 0.1205, 0.227, 0.2001], ["H", "2i", 0.1491, 0.1771, 0.7291], ["H", "2i", 0.1585, 0.1447, 0.5489], ["H", "2i", 0.1878, 0.7413, 0.6808], ["H", "2i", 0.1894, 0.8849, 0.7518], ["H", "2i", 0.2448, 0.7037, 0.1152], ["H", "2i", 0.355, 0.2357, 0.5227], ["H", "2i", 0.3588, 0.9183, 0.468], ["H", "2i", 0.3864, 0.5421, 0.9288], ["H", "2i", 0.4156, 0.0517, 0.342], ["H", "2i", 0.468, 0.6462, 0.7881], ["Zn", "2i", 0.2828, 0.4686, 0.4344], ["C", "2i", 0.0113, 0.1684, 0.3805], ["C", "2i", 0.0259, 0.2786, 0.2222], ["C", "2i", 0.1035, 0.7983, 0.7087], ["C", "2i", 0.1455, 0.5154, 0.2236], ["C", "2i", 0.2185, 0.271, 0.741], ["C", "2i", 0.2292, 0.2393, 0.5465], ["C", "2i", 0.2339, 0.6633, 0.262], ["C", "2i", 0.2659, 0.3478, 0.8416], ["C", "2i", 0.269, 0.7458, 0.1863], ["C", "2i", 0.2702, 0.3283, 0.6556], ["C", "2i", 0.2695, 0.7281, 0.3714], ["C", "2i", 0.3364, 0.8734, 0.3975], ["C", "2i", 0.339, 0.8886, 0.2179], ["C", "2i", 0.358, 0.4885, 0.8606], ["C", "2i", 0.3713, 0.9546, 0.3221], ["C", "2i", 0.3718, 0.4705, 0.674], ["C", "2i", 0.4089, 0.5505, 0.7759], ["O", "2i", 0.2405, 0.6574, 0.4451], ["O", "2i", 0.4366, 0.527, 0.5925], ["Br", "2i", 0.2007, 0.2599, 0.9543], ["Br", "2i", 0.3791, 0.9988, 0.1137]]}}, "measured": ["Measured at 298 K: a = 7.008 Å, b = 10.081 Å, c = 13.095 Å, α = 100.62°, β = 95.51° and γ = 104.03° (You et al., Dalton transactions, 2012; COD 7017861). The relaxed volume is 7.4% smaller. In the measured cell, the relaxed fractional coordinates put every atom but H within 0.23 Å of its measured place, and every H within 0.37 Å. A measured place of H is often rough, above all where it was found with X-rays, which hardly see H and put it too near the atom that it is bonded to."], "notes_on_the_results": {"notes": ["DFT reaches this structure both by itself and after a learned potential has taken the relaxation's first steps. No distortion of lower symmetry was looked for, except any that an order of spins or orbitals brings, so the crystal may be unstable against one.", "Its volume ends 7% smaller than in the measured structure from which it began. The calculation leaves out thermal and zero-point expansion.", "Through its 2 N and 3 O, Zn shares an edge with 1 Zn. That count leaves out C and Br.", "The strongest bonds, judged by their lengths, form separate Zn₂C₃₄O₄N₄H₃₂Br₄ groups, and the shortest contact between those is H–O at 1.84 Å. Between atoms other than H it is N–O at 2.87 Å.", "No moments survive from a start with parallel spins.", "The band gap is indirect, from a point near k = (0.27, −0.09, 0.06) to the zone-boundary point k = (0.5, −0.5, 0). The least direct gap lies at a point near k = (−0.44, 0.42, 0.17). Here k is in the reciprocal axes of the conventional cell."]}, "run_times": {"relaxation_and_ground_state": ["The learned potential PET-MAD, first guess at the structure, which DFT may not use (80 atoms): 62 s on 4 vCPUs (AMD EPYC).", "r²SCAN+rVV10 single point, 2 runs (80 atoms, 12 k-points, spin-polarised): 22 to 26 s each on 16 vCPUs (Intel Xeon).", "r²SCAN+rVV10 relaxation, 5 runs (80 atoms): from 37 s (18 k-points, 2 steps) to 72 s (12 k-points, 14 steps) on 16 vCPUs (Intel Xeon), summing to 4.2 min.", "r²SCAN+rVV10 single point with band energies, 3 runs (80 atoms, 18 k-points): from 47 s (bands at 84 k-points) to 55 s (bands at 46 k-points) on 16 vCPUs (Intel Xeon), summing to 2.5 min.", "Together these used 2.1 vCPU-hours."]}}